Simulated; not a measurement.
{"title": "Diffusion of Ru through Al₃Sc, by Al vacancies", "series": ["Guests in Al₃Sc, on the Al site", "Ru in intermetallic compounds, on a host atom's site"], "method": "Plane-wave PAW DFT in our DFT code, in a neutral periodic cell of the ideal crystal, of fixed size, at 0 K, with no zero-point energy or spin–orbit coupling. The learned potential PET-OMat-S 1.0 proposed starting structures, and gives none of the values. r²SCAN relaxed them with quicker settings: a 2×2×2 k-mesh, a smearing of 0.2 eV, coarser grids, larger cores for a host's late metals, and plane waves that fade out around 390 eV. r²SCAN's energies are single points at those structures, on a 6×6×6 mesh (interpolated from a coarser one) with that cutoff at 450 eV and a search for lower electronic and magnetic states, and are extrapolated from a smearing of 0.1 eV to none. PBEsol, RPBE and optB86b-vdW gave single points on the coarse mesh, with spin only where r²SCAN has moments and with those structures stretched to each one's own lattice, and take r²SCAN's correction for the mesh.", "search": "The potential found 13 forms and tried 95 paths between them. r²SCAN then made 22 relaxations, screened the saddles that could matter by single points, and made 12 climbing-image elastic bands, from bent starts. No saddle's vibrations were calculated. The search allows one vacancy, within 5.3 Å of the guest, and at most one host atom on a wrong site, so it leaves out clusters of vacancies. This is diffusion through the perfect lattice, while in a real film grain boundaries are often much faster.", "definitions": "The migration barrier is the highest saddle of the lowest path found on which the guest can travel without end, over the defect's lowest form. The pair has to travel as a whole, so the vacancy must also get round the guest, or leave it and come back. A binding energy is positive where the two attract. The activation energies are the highest saddle over the lone guest on its site, with and without the cost of making the vacancy, and hold at low temperature while few guests are paired. But where a vacancy costs less than the binding energy, most guests on these sites are paired in equilibrium, so the one with equilibrium vacancies counts from the pair, and equals the migration barrier. Clusters aren't allowed for. A guest that prefers another sort of site has to pay that difference too. A removed host atom goes to a reservoir at either of two limits. Each is where the host meets that pure element (face-centred cubic Al; hexagonal close-packed Sc) or, if that comes first, where the other element's vacancies cost nothing. Each method has its own limits, which are named as in r²SCAN. These are outer bounds, which ignore antisites, the host's other compounds and any that the guest would form. A relaxation volume is by how much the defect would swell a free crystal, and directions are on the conventional cell's three axes.", "known_errors": "Against measurements, the main method's activation energies with equilibrium vacancies, taken at a pure element's chemical potential or midway between the two and not at these records' narrower limits, were 51% off on average (2.25 eV, and at worst 101% too high, for Mo in MoSi₂) for 10 cases in TiC, ZrC, NbC, NiAl, MoSi₂, TiSi₂, CoSi₂ and TiN, and 9 were too high. That misses our mark for the values. The other functionals erred alike. The cell's size and the search's limits explain a part. The rest, which wasn't tested, is probably that real samples are off stoichiometry, and diffuse by clusters of defects or along boundaries. So diffusion in a real film may be many decades faster. The barrier wasn't checked apart from the other terms. In tests, a final mesh 1.6 times as dense moved 9 barriers by 0.01 eV on average (0.4% of their size, and 0.03 eV at most), and 21 vacancies' formation energies by 0.03 eV on average (1.4% of their size, and 0.13 eV at most). Cells of twice the size moved 14 barriers by 0.09 eV on average (3.0% of their size, and 0.39 eV at most), and 12 vacancies' formation energies by 0.07 eV on average (2.3% of their size, and 0.29 eV at most). VASP in our DFT code's place moved 7 barriers by 0.01 eV on average (0.3% of their size, and 0.02 eV at most), and 4 vacancies' formation energies by 0.01 eV on average (0.3% of their size, and 0.02 eV at most). The search can miss a lower path or form. Of 53 routes that a test searched again, twice as hard and with other potentials, 4 ended with a saddle or a resting form over 0.1 eV lower, and 2 with one that much higher, by up to 23% of the barrier. Binding energies are less sure in proportion. The denser mesh moved 7 of them by 0.03 eV on average (9% of their size, and 0.06 eV at most), and the larger cells moved 10 by 0.04 eV (10%, and 0.14 eV at most).", "host": {"name": "Al₃Sc", "structure": "Cu₃Au type", "space_group": "Pm-3m (221)", "r²SCAN lattice constants, Å": [4.087, 4.087, 4.087], "r²SCAN bulk modulus, GPa": 94, "supercell": "108 sites, at least 12.26 Å from their images", "formation energy, eV per atom": {"r²SCAN": -0.49, "PBEsol": -0.47, "RPBE": -0.44, "optB86b-vdW": -0.48}, "r²SCAN mean Bader charges, e": {"Al": -0.42, "Sc": 1.26}, "r²SCAN chemical potentials, in eV from the pure elements'": {"Al-rich": {"Al": 0.0, "Sc": -1.96}, "Sc-rich": {"Al": -0.65, "Sc": 0.0}}}, "values": {"migration barrier, eV": {"r²SCAN": 2.03, "PBEsol": 2.0, "RPBE": 1.82, "optB86b-vdW": 1.91}, "vacancy's formation energy, eV": {"against pure Al": {"r²SCAN": 1.51, "PBEsol": 1.57, "RPBE": 1.35, "optB86b-vdW": 1.45}, "Al-rich": {"r²SCAN": 1.51, "PBEsol": 1.57, "RPBE": 1.35, "optB86b-vdW": 1.45}, "Sc-rich": {"r²SCAN": 0.86, "PBEsol": 0.94, "RPBE": 0.76, "optB86b-vdW": 0.81}}, "activation energy with equilibrium vacancies, eV": {"Al-rich": {"r²SCAN": 3.56, "PBEsol": 3.6, "RPBE": 3.19, "optB86b-vdW": 3.41}, "Sc-rich": {"r²SCAN": 2.91, "PBEsol": 2.97, "RPBE": 2.61, "optB86b-vdW": 2.77}}, "binding energy of the lowest pair, eV": {"r²SCAN": -0.02, "PBEsol": -0.02, "RPBE": -0.02, "optB86b-vdW": -0.05}, "activation energy at a fixed concentration of vacancies, eV": {"r²SCAN": 2.05, "PBEsol": 2.03, "RPBE": 1.85, "optB86b-vdW": 1.96}, "r²SCAN binding energy of a pair 5.01 Å apart, eV": -0.14, "the path's highest hop that moves the guest": {"in which": "the guest moves 1.87 Å", "its top over the lowest pair, eV": {"r²SCAN": 2.03, "PBEsol": 2.0, "RPBE": 1.82, "optB86b-vdW": 1.91}}, "directions": "That barrier is for travel in all three dimensions.", "agreement": "r²SCAN, PBEsol, RPBE and optB86b-vdW put the migration barrier from 1.82 to 2.03 eV, a spread of 10% of r²SCAN's value."}, "rates": {"about": "Each is log₁₀ of a rate in s⁻¹, as ν exp(−E/kT) with that functional's energy. ν is 4.7 THz, the frequency in a sine-shaped well of the limiting hop's r²SCAN height, length and mass. That leaves out the entropy and the number of equivalent hops, which can add two or more decades, and an error of 0.1 eV is 0.75 decades at 400 °C.", "one pair's passages over the highest saddle": {"100 °C": {"r²SCAN": -14.7, "PBEsol": -14.4, "RPBE": -11.9, "optB86b-vdW": -13.1}, "400 °C": {"r²SCAN": -2.5, "PBEsol": -2.3, "RPBE": -1.0, "optB86b-vdW": -1.6}, "800 °C": {"r²SCAN": 3.2, "PBEsol": 3.3, "RPBE": 4.1, "optB86b-vdW": 3.7}}}, "the lowest form, in r²SCAN": {"form": "The guest is on a site of Al, 0.07 Å from its centre. Empty site: Al (4.0 Å from the guest).", "guest's nearest atoms' distances, Å": {"Al": [2.73, 2.73, 2.76, 2.76, 2.77, 2.77, 2.79, 2.79], "Sc": [2.86, 2.86, 2.98, 2.98]}, "guest's Bader charge, e": -2.5, "guest's Bader volume, Å³": 27.2, "guest's moment, μB": 0.0, "relaxation volume, Å³": -4.0, "atoms around the guest (x y z from it, Å)": "Al 1.89 0.00 -1.97; Al 1.89 0.00 1.97; Al -0.07 -1.95 -1.96; Al -0.07 1.95 -1.96; Al -0.07 -1.95 1.96; Al -0.07 1.95 1.96; Al -2.00 0.00 -1.94; Al -2.00 0.00 1.94; Sc 1.99 -2.06 0.00; Sc 1.99 2.06 0.00; Sc -2.15 -2.07 0.00; Sc -2.15 2.07 0.00"}, "the highest saddle, in r²SCAN": {"on a hop in which": "the guest moves 1.87 Å", "guest's nearest atoms' distances, Å": {"Al": [2.43, 2.44, 2.48, 2.69], "Sc": [2.88, 2.88]}, "guest's Bader charge, e": -2.81, "guest's Bader volume, Å³": 32.8, "guest's moment, μB": 0.0, "relaxation volume, Å³": -0.7, "atoms around the guest (x y z from it, Å)": "Al -2.22 0.25 0.97; Al 2.22 0.25 0.97; Al 0.00 2.31 0.92; Al 0.00 0.19 2.68; Sc -2.01 -1.78 -1.04; Sc 2.01 -1.78 -1.04; Sc -2.04 2.26 -1.08; Sc 2.04 2.26 -1.08"}, "path": {"about": "Energies here are r²SCAN's with the quicker settings, over form A, which is the lowest with the final ones. These hops can be repeated without end, and each round advances the guest by 2.36 Å along [1 -1 -1] on average.", "forms": {"A": {"energy, eV": 0.0, "form": "The guest is on a site of Al, 0.07 Å from its centre. Empty site: Al (4.0 Å from the guest)."}, "B": {"energy, eV": 0.48, "form": "The guest is on a site of Al, 0.11 Å from its centre. Empty site: Al (3.0 Å from the guest)."}, "C": {"energy, eV": 1.96, "form": "The guest lies off the sites, 1.77 Å from the nearest. Empty sites: Al (1.8 Å from the guest), Al (1.8 Å from the guest)."}}, "hops": [{"from": "A", "to": "B", "in which": "an atom of Al moves 2.9 Å", "top, eV": 1.46}, {"from": "B", "to": "C", "in which": "the guest moves 1.87 Å", "top, eV": 2.1}, {"from": "C", "to": "B", "in which": "the guest moves 1.87 Å", "top, eV": 2.1}, {"from": "B", "to": "B", "in which": "an atom of Al moves 2.52 Å", "top, eV": 0.93}, {"from": "B", "to": "A", "in which": "an atom of Al moves 2.9 Å", "top, eV": 1.46}]}, "run_times": ["r²SCAN relaxation of the perfect supercell, in our DFT code (108 atoms): 33 s on 16 vCPUs (AMD EPYC).", "r²SCAN single points at the full cutoff, on the fine mesh with a search for lower electronic states, and on the coarse mesh, in our DFT code, 6 runs (107 to 108 atoms): 338 to 753 s each on 16 vCPUs (AMD EPYC).", "single points in PBEsol, RPBE, optB86b-vdW, in our DFT code, 4 runs (107 to 108 atoms): 67 to 204 s each on 8 vCPUs (AMD EPYC).", "relaxations of a reference crystal or molecule in each functional, in our DFT code, 8 runs (2 to 4 atoms): 5 to 20 s each on 8 vCPUs (AMD EPYC).", "a search for forms and paths with the learned potential PET-OMat-S 1.0, which only proposes structures (107 atoms): 523 s on 8 vCPUs (Intel Xeon).", "a stretch of the search for the lowest path, which is many r²SCAN relaxations and elastic bands, in our DFT code (107 atoms): 2,368 s on 16 vCPUs (AMD EPYC).", "a search for single sites' forms with the learned potential PET-OMat-S 1.0, which only proposes structures, 2 runs (107 to 108 atoms): 46 to 114 s each on 4 vCPUs (AMD EPYC, Intel Xeon).", "r²SCAN relaxations of one site, in our DFT code, 2 runs (107 to 108 atoms): 89 to 104 s each on 8 vCPUs (AMD EPYC)."]}